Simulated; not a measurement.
{"formula": "ZnCo3O7", "space_group": "R-3", "property": "lattice thermal conductivity", "of": {"temperature_K": 300}, "method": {"name": "the phonons' Boltzmann equation with three-phonon, four-phonon and isotope scattering but none by spins, and wave-like tunnelling between branches, on forces from r²SCAN+U", "program": "The DFT code, phono3py 4.13 and FourPhonon 1.3, with our own scripts for the force constants", "known_error": "Our test against measurement left out runs that failed such a check."}, "notes": ["The crystal is taken as perfectly ordered, and any mixing of its elements on one kind of site, as in a solid solution, would usually lower the conductivity, and greatly if their masses differ widely.", "An element's sites are numbered in the order in which the structure lists them.", "Wavevectors q are in the reciprocal axes of the conventional cell.", "The remaining notes are on the crystal's structure and ground state.", "In our tests on oxides, the gap in r²SCAN with a U missed measured ones by 0.5 eV on average, and was about as often too wide as too narrow.", "r²SCAN+U can choose the wrong magnetic order, or give one to a crystal that really has none."], "caution": "Some of these results are doubtful; see the notes after them.", "values": {"conductivity_W_per_m_K": null}, "structure": {"cell": {"a": 7.416, "c": 14.065}, "sites": [["Zn", "6c", 0, 0, 0.1285], ["Co", "18f", 0.0469, 0.242, 0.664], ["O", "6c", 0, 0, 0.2673], ["O", "18f", 0.0493, 0.2398, 0.4009], ["O", "18f", 0.0554, 0.2615, 0.9288]], "relaxed_in": "r²SCAN+U (U = 2.3 eV on Co)", "starting_structure": "a guess, made by putting other elements into another crystal's structure, and relaxing or resizing it with learned potentials"}, "ground_state": {"method": "r²SCAN+U", "program": "dft", "energy_above_hull_meV_per_atom": 168, "magnetic_order": "antiferromagnetic"}, "notes_on_the_results": {"notes": ["The conductivity isn't settled, since the mesh of phonons is too coarse for it.", "The solution itself came to 22.1 W/(m K), as a mean over directions. That and the figures below may be far off, and count as no values. The force constants were fitted to the forces in 64 randomly displaced supercells, with Born charges found by perturbation theory with PBEsol+U, on the crystal as relaxed in that, with a U of 3.32 eV on Co.", "By direction, the solution came to 29.2 W/(m K) in the plane of a and b, and 7.84 along c. These values by direction aren't settled, since the mesh of phonons is too coarse for them.", "The forces are those of the antiferromagnetic state that was calculated, at 0 K. Its spins or orbitals then have less symmetry than the crystal, so the fit averages the force constants over their domains, and misses the harmonic forces by 1.1%. Heat that the spins carry is left out, and so is their scattering of phonons. That scattering would lower the lattice's part, above all where the spins are disordered. In our test at 300 K, MnF₂, MnO and MnTe, and NiO and Fe₂O₃ with a U, came out at 0.7 to 1.4 times their measured conductivities, but Cr₂O₃ at 3.4 times.", "The heat capacity is 2.84 MJ/(m³ K). In displacements as large as classical thermal motion's, the cubic forces are 14% of the harmonic ones. The strongest bonds set that figure, which says little of a loosely held atom. Over all the modes, most of which carry little heat, the phonons' widths are on average 0.9% of their frequencies. Four-phonon collisions make 4% of the scattering of those that carry the heat.", "Half of the heat is carried by phonons below 78 cm⁻¹, and nine tenths below 145, in a spectrum that reaches 720. Half is carried by free paths of over 100 nm, in modes that hold 1.00% of the heat capacity. Half is carried by phonons that are faster than 4.0 km/s, and half by those that live longer than 26 ps. These medians follow whichever modes still carry the heat, so more scattering can raise them.", "By frequency, in steps of 25 cm⁻¹ from zero, the shares of the heat are 4, 23, 15, 41, 4, 4, 1, 1, 1 and 2%, with 5% above 250. By branch, counted from the lowest at each wavevector, the first 6 carry 29, 31, 25, 3, 2 and 1%, and the other 60 together 10%.", "These are the 8 modes with the largest shares of the heat on this mesh of 225 wavevectors, each with its number of equivalent wavevectors, its frequency, speed and lifetime, and their joint share: branch 3 at q = (1/5, 0, 0), ×6, 78 cm⁻¹, 6.9 km/s, 33 ps, 7.1%; branch 2 at q = (1/5, 0, 0), ×6, 47 cm⁻¹, 4.4 km/s, 71 ps, 6.3%; branch 3 at q = (1/5, 0, 1/3), ×6, 81 cm⁻¹, 6.7 km/s, 28 ps, 4.5%; branch 3 at q = (0, 1/5, 1/3), ×6, 81 cm⁻¹, 6.7 km/s, 27 ps, 4.3%; branch 2 at q = (1/5, 0, 1/3), ×6, 49 cm⁻¹, 4.3 km/s, 57 ps, 3.9%; branch 2 at q = (0, 1/5, 1/3), ×6, 47 cm⁻¹, 4.3 km/s, 55 ps, 3.7%; branch 1 at q = (1/5, 0, 0), ×6, 21 cm⁻¹, 2.6 km/s, 98 ps, 3.2%; branch 1 at q = (1/5, 0, 1/3), ×6, 38 cm⁻¹, 3.3 km/s, 68 ps, 2.8%. The modes nearest Γ also stand for the longer waves that the mesh misses, so their shares, and those of the lowest frequencies, depend on the mesh.", "It would be 5% higher without four-phonon scattering, 1% higher with one isotope of each element, and 3% lower by relaxation times, which treat every collision as resisting the flow. Tunnelling between modes gives 2% of it, or 0.45 W/(m K), which is left out of the shares of the heat above. Our own correction for the longest sound waves, which phono3py's mesh samples poorly, gives 17% of the conductivity. In grains of 100 nm, whose walls scatter every phonon, it is 10.7 W/(m K), or 48% as much. That includes 0.45 W/(m K) of tunnelling, which was calculated again with the walls' scattering added to the modes' widths. Of the heat in those grains, tunnelling aside, half is carried below 83 cm⁻¹ and nine tenths below 252, and the lowest three branches carry 70%.", "By the fitted force constants, the lowest optical mode at Γ is 133 cm⁻¹, moving the atoms mostly perpendicular to c, with 76% of its kinetic energy on Zn and 14% on Co; and the lowest mode of the waves that double the cell, at q = (0, 0, 3/2), is 33 cm⁻¹, moving the atoms mostly perpendicular to c, with 49% of its kinetic energy on Co, 31% on O (14% on O2 and 14% on O3) and 20% on Zn. Under 40 cm⁻¹ the fit can be off by tens of cm⁻¹, and can hide a weak instability. A mode can be low because its atoms are heavy, so these shares needn't show which atom is held most loosely.", "A separate calculation of its harmonic spectrum, by frozen waves, found no imaginary mode at its own wavevectors.", "The remaining notes are on the crystal's structure and ground state.", "In its magnetic order, a distortion strains the crystal by up to 0.3% and shifts atoms by up to 0.02 Å, which is averaged out in the structure that is given."]}, "run_times": {"this_property": ["Drawing of randomly displaced supercells: 2 s on 4 vCPUs (AMD EPYC).", "r²SCAN+U single point, 68 runs (spin-polarised): from 36 s (66 atoms, 9 k-points) to 5.7 min (110 atoms, 16 k-points) on 16 vCPUs (AMD EPYC), summing to 2.1 h.", "PBEsol+U single point, 4 runs (22 atoms, spin-polarised): from 21 s (3×3×3 k-mesh, light settings) to 57 s (45 k-points) on 4 vCPUs (AMD EPYC), summing to 2.4 min.", "PBEsol+U single point, 2 runs (22 atoms, spin-polarised): 48 s (175 k-points) and 60 s (6×6×6 k-mesh) on 16 vCPUs (AMD EPYC).", "PBEsol+U search for the lowest filling of the orbitals, 2 runs (22 atoms, 12 k-points, spin-polarised, light settings): 29 s to 2.0 min each on 4 vCPUs (AMD EPYC).", "PBEsol+U relaxation (22 atoms, 80 k-points, spin-polarised, 6 steps): 50 s on 16 vCPUs (AMD EPYC).", "PBEsol+U single point with band energies, 3 runs (22 atoms, 175 k-points, spin-polarised): from 41 s (bands at 15 k-points) to 1.8 min (bands at 315 k-points) on 16 vCPUs (AMD EPYC), summing to 3.5 min.", "PBEsol+U DFPT permittivity and Born charges with their ground state (22 atoms, 5×5×5 k-mesh, further k-points of its own for the field's response, spin-polarised): 11 min on 16 vCPUs (AMD EPYC).", "phono3py and FourPhonon, phonon Boltzmann transport with three-phonon scattering and randomly sampled four-phonon processes, after a fit of force constants to given forces (22 atoms, 225 three-phonon q-points): 3.5 min on 16 vCPUs (AMD EPYC).", "Together these used 40 vCPU-hours."]}}